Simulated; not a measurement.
{"formula": "LaOCl", "space_group": "P4/nmm", "property": "relaxed structure and ground state", "method": {"name": "PBEsol", "program": "VASP 6.6.1", "in_general": "The crystal is relaxed with density functional theory in VASP, a plane-wave PAW code, using PBEsol, a GGA functional, with spin. DFT starts from a learned potential's guess (PET-MAD or PET-OMat) where that lies near the starting structure, and from the starting structure too where the guess goes far. A few collinear magnetic orders are tried wherever a moment survives, and the relaxation keeps the starting symmetry unless such an order lowers it. All this is at 0 K, for perfectly ordered crystals, without zero-point energy, spin–orbit coupling, a Hubbard U or long-range dispersion forces. VASP gives the energies, forces and stresses, and our own optimiser moves the atoms and the cell, with the stress corrected for the finite cutoff."}, "structure": {"origin_choice": 2, "cell": {"a": 4.07, "c": 6.85}, "sites": [["La", "2c", 0.25, 0.25, 0.1762], ["O", "2a", 0.75, 0.25, 0], ["Cl", "2c", 0.25, 0.25, 0.6308]], "relaxed_in": "PBEsol", "starting_structure": "a measured one from the Crystallography Open Database", "before_relaxation": {"space_group": "P4/nmm", "origin_choice": 2, "cell": {"a": 4.12, "c": 6.883}, "sites": [["La", "2c", 0.25, 0.25, 0.1756], ["O", "2a", 0.75, 0.25, 0], ["Cl", "2c", 0.25, 0.25, 0.6299]]}}, "values": {"volume_Å3_per_atom": 18.91, "density_g_per_cm3": 5.57, "formation_energy_eV_per_atom": -3.248, "band_gap_eV": 3.93, "least_direct_gap_eV": 3.93, "magnetic_order": "none"}, "measured": ["Measured at 293 K: a = 4.120 Å and c = 6.883 Å (Maslen et al., Acta Crystallographica B, 1996; COD 2101549). The relaxed volume is 2.9% smaller. In the measured cell, the relaxed fractional coordinates put every atom within 0.01 Å of its measured place."], "notes_on_the_results": {"notes": ["Relaxed LaOCl: space group P4/nmm, 6 atoms in the primitive cell, 18.91 Å³ per atom, 5.57 g/cm³", "Neighbours: La has 4 O at 2.37 Å and 5 Cl (1 at 3.11 and 4 at 3.17 Å) [1 more Cl at 3.74 Å]. O has 4 La at 2.37 Å. Cl has 5 La (1 at 3.11 and 4 at 3.17 Å). The shortest La–La distance is 3.76 Å.", "Formation energy: −3.248 eV per atom, from double hcp La (space group P6_3/mmc), O₂ molecules and Cl₂ molecules.", "Magnetism: no moments survive from a start with parallel spins.", "Band gap (PBEsol): 3.93 eV, direct, at Γ."]}, "run_times": {"this_calculation": ["VASP, PBEsol single point, 2 runs (6 atoms): 21 s (75 k-points, spin-polarised, light settings) and 23 s (192 k-points) on 16 vCPUs.", "The learned potential PET-OMat, finite-difference Hessian to precondition DFT's relaxation (6 atoms): 9 s on 4 vCPUs (AMD EPYC).", "VASP, PBEsol relaxation (6 atoms, 75 k-points, 4 steps): 62 s on 16 vCPUs (AMD EPYC).", "VASP, PBEsol single point with band energies (6 atoms, 72 k-points, bands at 82 k-points): 37 s on 16 vCPUs (Intel Xeon).", "Together these used 39 vCPU-minutes."]}}